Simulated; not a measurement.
{"formula": "ScNbPd14", "space_group": "P4/mmm", "property": "relaxed structure and formation energy", "method": {"name": "r²SCAN", "program": "dft", "known_error": "On alloys and other crystals with few anions or none in our tests, it missed measured formation enthalpies by 0.05 eV per atom and volumes by 1.5% on average. Its competing phases and elements may have used any of our builds. Put on one zero, their energies agreed within 0.13 meV per atom in nine of ten, but about one magnetic run in fifty ended in another state."}, "notes": ["A learned potential took the relaxation's first steps, and DFT finished it. No distortion of lower symmetry was looked for, except any that an order of spins or orbitals brings, so the crystal may be unstable against one.", "The hull is built from a list of measured and predicted phases of these elements, in the same method. Most of those were relaxed by a learned potential and then loosely by DFT, which in a few left the potential's cell as it was.", "In our tests the cohesive energies of 22 transition metals missed by 0.4 eV per atom on average, and a compound carries its elements' errors in proportion.", "The states at the Fermi level are averaged over about 0.1 eV.", "A label such as Pd1 counts that element's sites, in the structure's order.", "The formation energy is relative to hcp Sc (ferromagnetic in r²SCAN, unlike the real metal; the moments lower that metal by about 40 meV per Sc atom), bcc Nb and fcc Pd (ferromagnetic in r²SCAN, unlike the real metal; the moments lower that metal by about 10 meV per Pd atom).", "Our list of phases has no other structure of this formula, so none was compared."], "values": {"formation_energy_eV_per_atom": -0.362, "energy_above_hull_meV_per_atom": 36, "cohesive_energy_eV_per_atom": 4.6, "band_gap_eV": 0.0, "states_at_fermi_level_per_eV_per_atom": 0.94, "unenhanced_sommerfeld_coefficient_mJ_per_K2_per_mol_of_atoms": 2.22, "density_g_per_cm3": 11.1, "volume_Å3_per_atom": 15.22, "magnetic_order": "none", "dimensions_of_bonding": 3, "is_polar": false, "nearest_neighbours_Å": {"Nb–Pd": 2.74, "Pd–Pd": 2.76, "Sc–Pd": 2.77}, "neighbours": {"Sc": "12 Pd (8 at 2.77 and 4 at 2.78 Å) [cuboctahedron]", "Nb": "12 Pd (8 at 2.74 and 4 at 2.78 Å) [cuboctahedron]", "Pd1, Pd2 and Pd3": "12 Pd at 2.78 to 2.82 Å [cuboctahedron]", "Pd4": "8 Pd at 2.76 Å, 2 Sc at 2.78 Å and 2 Nb at 2.78 Å [cuboctahedron]", "Pd5": "1 Nb at 2.74 Å, 10 Pd at 2.76 to 2.82 Å and 1 Sc at 2.77 Å [cuboctahedron]"}, "shortest_distances_of_other_pairs_Å": {"Sc–Nb": 3.94}, "lowest_mixture_of_other_formulas": [{"formula": "NbPd8", "space_group": "I4/mmm", "share_of_atoms": 0.562, "formation_energy_eV_per_atom": -0.299, "structure_is_from": "OQMD"}, {"formula": "ScPd5", "space_group": "Cmmm", "share_of_atoms": 0.25, "formation_energy_eV_per_atom": -0.607, "structure_is_from": "OQMD"}, {"formula": "ScPd8", "space_group": "I4/mmm", "share_of_atoms": 0.188, "formation_energy_eV_per_atom": -0.417, "structure_is_from": "Alexandria"}], "energy_above_that_mixture_meV_per_atom": 36}, "structure": {"cell": {"a": 5.569, "c": 7.851}, "sites": [["Sc", "1a", 0, 0, 0], ["Nb", "1c", 0.5, 0.5, 0], ["Pd", "1b", 0, 0, 0.5], ["Pd", "1d", 0.5, 0.5, 0.5], ["Pd", "2e", 0, 0.5, 0.5], ["Pd", "2f", 0, 0.5, 0], ["Pd", "8r", 0.2523, 0.2523, 0.2459]], "relaxed_in": "r²SCAN", "before_relaxation": {"source": "a calculated one from the Alexandria database", "space_group": "P4/mmm", "cell": {"a": 5.637, "c": 7.886}, "sites": [["Sc", "1a", 0, 0, 0], ["Nb", "1c", 0.5, 0.5, 0], ["Pd", "1b", 0, 0, 0.5], ["Pd", "1d", 0.5, 0.5, 0.5], ["Pd", "2e", 0, 0.5, 0.5], ["Pd", "2f", 0, 0.5, 0], ["Pd", "8r", 0.2523, 0.2523, 0.2464]]}}, "notes_on_the_results": {"notes": ["No lower state came from starting with parallel or opposed spins."]}, "run_times": {"relaxation_and_ground_state": ["The learned potential PET-MAD, first guess at the structure, which DFT may not use (16 atoms): 12 s on 4 vCPUs (AMD EPYC).", "r²SCAN single point, 17 runs (16 atoms): from 20 s (150 k-points, light settings) to 44 s (150 k-points, spin-polarised, light settings) on 4 vCPUs (Intel Xeon), summing to 10 min.", "r²SCAN single point, 4 runs: from 12 s (16 atoms, 150 k-points, spin-polarised, light settings) to 48 s (32 atoms, 100 k-points, spin-polarised, light settings) on 16 vCPUs (Intel Xeon), summing to 94 s.", "r²SCAN relaxation (16 atoms, 150 k-points, 5 steps): 12 s on 16 vCPUs (Intel Xeon).", "r²SCAN single point with band energies (16 atoms, 245 k-points, bands at 100 k-points): 17 s on 16 vCPUs (Intel Xeon).", "Together these used 75 vCPU-minutes."]}}